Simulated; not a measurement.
{"formula": "BaAl2Si3O4N4", "space_group": "Cmc2_1", "property": "Seebeck coefficient against doping and temperature", "of": {"carriers": "electrons"}, "method": {"name": "Boltzmann equation at a constant relaxation time, on HSE06's bands with spin–orbit coupling, as our own script fitted them to its levels and r²SCAN's", "program": "The DFT code and BoltzTraP2 26.3.1", "known_error": "In our only tests with gaps over 1 eV in r²SCAN, on three oxides and TiCoSb, whose gaps reach 2.2 eV, it fell short of all 14 measured coefficients, typically by a third. Our checks add no k-points between the lines that a note describes, so a value can occasionally be off by several times what they show, above all where many bands cross near an edge, as in a supercell."}, "notes": ["Each mass is that of one parabolic band with as many electrons and the same conductivity or Seebeck coefficient.", "The values without an axis are for grains of all orientations side by side.", "While one sign of carrier conducts, the coefficient depends on how the relaxation time changes with energy, and not on its length. The second set of values has scattering in proportion to the density of states, which in doped crystals missed measurements by more, nearly always falling short, and sometimes had the wrong sign.", "The highest power factor is sought among the dopings of 10¹⁷ to 10²¹ per cm³ that give the coefficient the carriers' own sign, and leave the Fermi level within 0.5 eV of the gap.", "Doping only moves the Fermi level in the static crystal's bands, which is crude at 10²¹ per cm³. Phonon drag and polarons are left out, and whether the crystal can be so doped or so heated isn't calculated.", "The remaining notes are on the crystal's structure and ground state.", "The gap in r²SCAN is typically 20 to 30% too narrow, by our tests."], "values": {"net_doping_per_cm3": [1e+18, 1e+19, 1e+20, 1e+21], "seebeck_coefficient_microvolt_per_K": {"300 K": [-418, -226, -76, null], "600 K": [-510, -314, -137, -37], "900 K": [-564, -367, -181, -56]}, "seebeck_coefficient_with_scattering_by_density_of_states_microvolt_per_K": {"300 K": [-372, -183, -46, null], "600 K": [-458, -262, -91, 14], "900 K": [-507, -310, -126, 9]}, "seebeck_coefficient_by_axis_microvolt_per_K": {"a": {"300 K": [-418, -226, -75, null], "600 K": [-508, -312, -134, -23], "900 K": [-560, -362, -176, -35]}, "b": {"300 K": [-417, -225, -75, null], "600 K": [-507, -310, -132, -15], "900 K": [-557, -360, -172, -22]}, "c": {"300 K": [null, null, -79, null], "600 K": [-514, -319, -143, -59], "900 K": [-575, -378, -195, -87]}}, "conductivity_over_relaxation_time_1e18_per_ohm_m_s": {"300 K": [0.049, 0.48, 4.5, null], "600 K": [0.046, 0.45, 4.3, 27], "900 K": [0.042, 0.42, 4.0, 25]}, "conductivity_over_relaxation_time_by_axis_1e18_per_ohm_m_s": {"a": {"300 K": [0.046, 0.45, 4.2, null], "600 K": [0.043, 0.42, 3.9, 22], "900 K": [0.039, 0.39, 3.6, 20]}, "b": {"300 K": [0.053, 0.53, 4.8, null], "600 K": [0.049, 0.49, 4.5, 23], "900 K": [0.044, 0.44, 4.1, 21]}, "c": {"300 K": [null, null, 4.5, null], "600 K": [0.045, 0.45, 4.4, 36], "900 K": [0.044, 0.43, 4.2, 35]}}, "fermi_level_above_the_conduction_band_bottom_eV": {"300 K": [-0.06, 0.01, 0.13, null], "600 K": [-0.18, -0.05, 0.11, 0.48], "900 K": [-0.32, -0.14, 0.08, 0.46]}, "conductivity_mass_in_electron_masses": {"300 K": [0.58, 0.58, 0.63, null], "600 K": [0.62, 0.62, 0.66, 1.0], "900 K": [0.67, 0.67, 0.71, 1.1]}, "seebeck_mass_in_electron_masses": {"300 K": [0.56, 0.56, 0.57, null], "600 K": [0.57, 0.57, 0.58, 0.62], "900 K": [0.58, 0.58, 0.59, 0.63]}, "highest_power_factor_over_relaxation_time_1e10_W_per_m_K2_s": {"300 K": 3.0, "600 K": 8.0, "900 K": 14}, "doping_at_that_power_factor_per_cm3": {"300 K": 4e+19, "600 K": 9e+19, "900 K": 2e+20}, "seebeck_coefficient_at_that_power_factor_microvolt_per_K": {"300 K": -132, "600 K": -142, "900 K": -149}, "gap_of_these_bands_eV": 4.95}, "structure": {"cell": {"a": 5.729, "b": 13.524, "c": 9.508}, "sites": [["Ba", "4a", 0, 0.0165, 0], ["Al", "4a", 0, 0.2873, 0.0377], ["Al", "4a", 0, 0.4736, 0.2541], ["Si", "4a", 0, 0.298, 0.4853], ["Si", "8b", 0.2445, 0.3265, 0.7606], ["O", "4a", 0, 0.4068, 0.4104], ["O", "4a", 0, 0.4068, 0.1016], ["O", "8b", 0.2494, 0.0502, 0.2592], ["N", "4a", 0, 0.2081, 0.35], ["N", "4a", 0, 0.2874, 0.8446], ["N", "8b", 0.246, 0.2893, 0.5881]], "relaxed_in": "r²SCAN", "starting_structure": "a calculated one from the Open Quantum Materials Database"}, "ground_state": {"method": "r²SCAN", "program": "dft", "energy_above_hull_meV_per_atom": 0, "magnetic_order": "none"}, "notes_on_the_results": {"notes": ["The bands are r²SCAN's, corrected by a fit to HSE06's own levels at 36 k-points. Near the edges the fit misses a point that is left out of it by about 1 meV, on average.", "The bands have a gap of 4.95 eV, against a gap of 4.03 eV in r²SCAN with spin–orbit coupling.", "Within 0.3 eV of their bottom, the conduction bands have minima at Γ (one valley).", "The sums count the calculated bands' states within 1.2 eV of the band edges, with BoltzTraP2's limit on the Fermi function's argument (fd._FD_XMAX) set to 60. For the second set, our script finds the mean squared velocity at each energy in bins of 0.005 meV, on up to eight randomly shifted k-meshes.", "BoltzTraP2 interpolated the bands from 324 k-points that symmetry leaves distinct, and misses further points near the edges by about 1 meV. The crystal's lattice planes lie up to 9.5 Å apart, so each k-point near a band edge was put on a line of 12 across the zone, at right angles to those planes. As a check, the sums were repeated with lines of half as many, and with a Fourier series that is smoother from one line to the next, each time with other random shifts. That changes the given tables of Seebeck coefficients and conductivities by 5% or less, with a coefficient's size taken as at least 86 μV/K and at most 500. Any that it changes by over 5%, or doesn't give, is null, as is an axis's coefficient wherever its conductivity is. So is any mass or power factor that rests on one, or itself changes by over 10%, or whose best doping isn't settled.", "A Seebeck coefficient is also null where the Fermi level would lie over 0.5 eV beyond the gap, which wasn't calculated."]}, "run_times": {"this_property": ["r²SCAN+SOC single point with band energies, 6 runs (28 atoms, 32 k-points): from 20 s (bands at 4 k-points) to 89 s (bands at 28 k-points) on 16 vCPUs, summing to 4.4 min.", "Gaussian-process model of a hybrid's correction to the bands, 3 runs: 1 to 3 s each on 4 vCPUs (Intel Xeon), summing to 5 s.", "HSE06+SOC single point with band energies, 2 runs (28 atoms, 12 k-points, light settings): 2.2 min (bands at 12 k-points) and 2.5 min (bands at 18 k-points) on 32 vCPUs (AMD EPYC).", "r²SCAN+SOC single point with band energies, 3 runs (28 atoms, 32 k-points): from 69 s (bands at 72 k-points) to 17 min (bands at 73 k-points) on 16 vCPUs (Intel Xeon), summing to 20 min.", "BoltzTraP2, band interpolation and Boltzmann transport, 3 runs (28 atoms, 16 bands): from 23 s (324 irreducible k-points) to 26 s (204 irreducible k-points) on 4 vCPUs (AMD EPYC), summing to 75 s.", "BoltzTraP2, band interpolation and search for valleys (28 atoms, 16 bands, 113 irreducible k-points): 4 s on 4 vCPUs (AMD EPYC).", "Together these used 9.0 vCPU-hours."]}}